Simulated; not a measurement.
{"formula": "ZnMnAl4Se8", "space_group": "P-4", "property": "effective masses", "method": {"name": "r²SCAN+rVV10 without spin–orbit coupling or phonons, as the bare bands' conductivity masses, averaged over each edge's carriers at 300 K", "program": "The DFT code and BoltzTraP2 26.3.1", "known_error": "We have no test on magnets or on bands as narrow as its holes', whose masses depend strongly on the functional, and whose real carriers often hop as small polarons."}, "notes": ["A carrier's mass is the harmonic mean over directions.", "The distance to the next band is the least at one k-point, among the states within 0.1 eV of the edge.", "The masses are averaged over magnetic domains.", "The moments are held in their order, which a real crystal may have lost at 300 K. Another order, even of nearly the same energy, can halve or double a heavy mass.", "The remaining notes are on the crystal's structure and ground state.", "Without a U, the gap in r²SCAN+rVV10 of a compound with moments on an open d shell can be several times too narrow.", "r²SCAN+rVV10 can choose the wrong magnetic order, or give one to a crystal that really has none."], "caution": "Some of these results are doubtful; see the notes after them.", "structure": {"cell": {"a": 5.595, "c": 10.819}, "sites": [["Zn", "1a", 0, 0, 0], ["Mn", "1d", 0.5, 0.5, 0.5], ["Al", "1b", 0, 0, 0.5], ["Al", "1c", 0.5, 0.5, 0], ["Al", "2g", 0, 0.5, 0.2479], ["Se", "4h", 0.2334, 0.2468, 0.6348], ["Se", "4h", 0.2481, 0.7372, 0.8689]], "relaxed_in": "r²SCAN+rVV10", "starting_structure": "a calculated one, made by putting other elements into a structure from the Materials Project or the Crystallography Open Database and relaxing it with the learned potential PET-OMat"}, "values": {"electron_mass_mₑ": 0.8, "electron_masses_by_direction_mₑ": {"in the ab plane": 0.77, "along c": 0.86}, "electron_density_of_states_mass_mₑ": 0.64, "effective_density_of_conduction_states_at_300_K_per_cm3": 1.3e+19, "distance_to_the_next_conduction_band_of_its_spin_eV": 0.04, "hole_mass_mₑ": 3.9, "hole_masses_by_direction_mₑ": {"in the ab plane": 4.2, "along c": 3.4}, "hole_density_of_states_mass_mₑ": 5.8, "effective_density_of_valence_states_at_300_K_per_cm3": 3.5e+20, "distance_to_the_next_valence_band_of_its_spin_eV": 0.01}, "ground_state": {"method": "r²SCAN+rVV10", "program": "dft", "energy_above_hull_meV_per_atom": 1, "magnetic_order": "antiferromagnetic"}, "notes_on_the_results": {"notes": ["HSE06 puts a band edge in another valley, so the masses may differ from these.", "The magnetic cell is twice as large as the crystal's primitive cell. That folds the bands, so the next band can be the same one, brought from another wavevector."]}, "run_times": {"this_property": ["r²SCAN+rVV10 single point with band energies, 7 runs (28 atoms, 64 k-points, spin-polarised): from 51 s (bands at 1 k-point) to 11 min (bands at 207 k-points) on 16 vCPUs (AMD EPYC), summing to 34 min.", "BoltzTraP2, band interpolation and Boltzmann transport (28 atoms, 22 bands, 483 irreducible k-points): 18 s on 4 vCPUs (AMD EPYC).", "Together these used 9.0 vCPU-hours."]}}